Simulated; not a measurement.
{"material": "Pd(001) on Sr-ended SrMoO₃(001) (cubic perovskite structure)", "family": "metal films on metallic oxides", "design": {"metal": "Pd(001)", "substrate": "SrMoO3(001):Sr"}, "interface": "Pd(001) on Sr-ended SrMoO₃(001) (cubic perovskite structure)", "metal_structure": "fcc", "model": "A clean film on a clean face, at 0 K. It is strained to a common cell with at least six of its atoms to a layer, and never to a smaller one or a multiple of that, even where the two lattices match, so it usually meets the face at many different sites. The work of adhesion is the work to part them, or twice the metal's surface energy if that is less. The contact angle follows from it by the Young–Dupré equation.", "method": "r²SCAN+rVV10 with PAW at 450 eV, in the DFT code. The learned potential PET-MAD searched for the face's reconstruction and the film's placing, and DFT relaxed the lowest that it found, with the ceramic's lower half held and the film's outer layers rigid. There is no dipole correction. Each material's crystal and surface energy, and an insulator's band edges, were calculated once beforehand, and aren't among this design's timed runs.", "check_against_measurements": {"summary": "No measurement of wetting was found for these crystals, so the values are unchecked. On insulating oxides and halides, the same method's changes were 0.73 J/m² off, against 0.84 for predicting none.", "properties": {}}, "warnings": ["This face's ending names its highest atoms, or an ionic crystal's highest cation, which needn't make up its whole outer plane."], "caution": "Some of these results are doubtful; see the notes after them.", "work_of_adhesion_J_per_m2": 1.67, "work_to_part_J_per_m2": 1.67, "work_to_part_before_sides_relax_J_per_m2": 2.15, "work_to_part_by_PET_MAD_J_per_m2": 1.33, "given_back_as_sides_relax_J_per_m2": {"film": 0.03, "ceramic": 0.45}, "contact_angle_degrees": 102, "metal_surface_energy_J_per_m2": 2.1, "ceramic_surface_energy_mean_of_both_faces_J_per_m2": 1.56, "first_layer_above_highest_ceramic_atom_angstrom": 2.64, "first_layer_to_nearest_ceramic_atom": {"Pd–Sr": {"least_angstrom": 2.85, "mean_angstrom": 3.11, "film_atoms": 10, "film_atoms_near_the_least": 7, "near_means_within_angstrom": 0.35}, "Pd–O": {"least_angstrom": 2.74, "mean_angstrom": 3.28, "film_atoms": 10, "film_atoms_near_the_least": 3, "near_means_within_angstrom": 0.35}, "Pd–Mo": {"least_angstrom": 4.62, "mean_angstrom": 5.01, "film_atoms": 10, "film_atoms_near_the_least": 4, "near_means_within_angstrom": 0.35}}, "in_the_top_angstrom_of_a_cell_of_the_bare_face": "1 O and 1 Sr", "area_angstrom2": 78.4, "film_principal_strains": [0.0178, 0.0178], "angle_as_laid_between_film_shortest_in_plane_bond_and_face_shortest_repeat_degrees": 8.1, "k_mesh": [3, 3, 1], "crystals": ["SrMoO₃ is indexed in Pm-3m, with a = 3.961 Å, as DFT relaxed it. It started from the Materials Project's entry mp-18747, which PET-MAD relaxed first."], "structure_relaxed_by_PET_MAD": {"cell_angstrom": [[3.961, 7.922, 0.0], [-7.922, 3.961, 0.0], [0.0, 0.0, 29.414]], "elements": ["Sr", "Sr", "Sr", "Sr", "Sr", "O", "O", "O", "O", "O", "Mo", "Mo", "Mo", "Mo", "Mo", "O", "O", "O", "O", "O", "O", "O", "O", "O", "O", "Sr", "Sr", "Sr", "Sr", "Sr", "O", "O", "O", "O", "O", "Mo", "Mo", "Mo", "Mo", "Mo", "O", "O", "O", "O", "O", "O", "O", "O", "O", "O", "Sr", "Sr", "Sr", "Sr", "Sr", "O", "O", "O", "O", "O", "Mo", "Mo", "Mo", "Mo", "Mo", "O", "O", "O", "O", "O", "O", "O", "O", "O", "O", "Pd", "Pd", "Pd", "Pd", "Pd", "Pd", "Pd", "Pd", "Pd", "Pd", "Pd", "Pd", "Pd", "Pd", "Pd", "Pd", "Pd", "Pd", "Pd", "Pd", "Pd", "Pd", "Pd", "Pd", "Pd", "Pd", "Pd", "Pd", "Pd", "Pd", "Pd", "Pd", "Pd", "Pd", "Pd", "Pd", "Pd", "Pd", "Pd", "Pd"], "positions_angstrom": [[-2.002, 2.002, 15.53], [-2.004, 5.889, 15.507], [-2.064, 9.937, 15.535], [-5.883, 5.929, 15.537], [1.986, 5.945, 15.487], [-3.945, 3.984, 15.316], [-3.97, 7.937, 15.283], [3.932, 7.886, 15.297], [0.001, 4.028, 15.278], [0.021, 7.852, 15.275], [-3.967, 3.959, 13.426], [-3.961, 7.922, 13.411], [3.961, 7.929, 13.421], [-0.0, 3.959, 13.417], [-0.004, 7.925, 13.426], [-1.983, 3.961, 13.362], [-1.981, 7.924, 13.359], [-5.943, 3.965, 13.387], [1.982, 3.964, 13.348], [1.98, 7.928, 13.34], [-0.001, 9.902, 13.396], [-3.96, 5.939, 13.362], [-3.958, 9.905, 13.342], [0.003, 1.983, 13.39], [0.001, 5.941, 13.299], [-1.987, 1.978, 11.414], [-1.982, 5.937, 11.418], [-1.986, 9.899, 11.413], [-5.945, 5.94, 11.412], [1.974, 5.944, 11.42], [-3.967, 3.952, 11.419], [-3.958, 7.919, 11.409], [0.009, 0.016, 11.414], [-0.002, 3.941, 11.409], [-0.006, 7.947, 11.411], [-3.961, 3.961, 9.437], [-3.961, 7.922, 9.437], [0.0, 0.0, 9.437], [-0.0, 3.961, 9.437], [-0.0, 7.922, 9.437], [-1.98, 3.961, 9.437], [-1.98, 7.922, 9.437], [-5.941, 3.961, 9.437], [1.98, 3.961, 9.437], [1.98, 7.922, 9.437], [-3.961, 1.98, 9.437], [-3.961, 5.941, 9.437], [-3.961, 9.902, 9.437], [-0.0, 1.98, 9.437], [0.0, 5.941, 9.437], [-1.98, 1.98, 7.331], [-1.98, 5.941, 7.331], [-1.98, 9.902, 7.331], [-5.941, 5.941, 7.331], [1.981, 5.941, 7.331], [-3.96, 3.96, 7.475], [-3.96, 7.921, 7.475], [-3.96, 11.882, 7.475], [0.001, 3.96, 7.475], [0.001, 7.921, 7.475], [-3.96, 3.961, 5.55], [-3.96, 7.922, 5.55], [-7.921, 3.961, 5.55], [0.0, 3.961, 5.55], [0.0, 7.922, 5.55], [-1.98, 3.96, 5.5], [-1.98, 7.921, 5.5], [-5.941, 3.96, 5.5], [-5.941, 7.921, 5.5], [1.981, 7.921, 5.5], [0.0, 9.902, 5.501], [-3.961, 5.941, 5.501], [-3.961, 9.902, 5.501], [0.0, 1.98, 5.501], [0.0, 5.941, 5.501], [-2.883, 15.163, 18.128], [-3.296, 12.369, 18.027], [-3.687, 9.599, 18.174], [-0.079, 14.754, 18.079], [-5.643, 15.539, 18.172], [-6.044, 12.724, 18.231], [-6.456, 9.986, 18.313], [-0.47, 11.953, 17.948], [-8.785, 13.138, 18.163], [-5.227, 18.317, 18.256], [-1.285, 16.274, 20.079], [-1.689, 13.521, 19.973], [-2.054, 10.81, 20.003], [-2.493, 8.026, 20.074], [-4.087, 16.69, 20.108], [-4.436, 13.933, 20.057], [-4.808, 11.175, 20.093], [-6.888, 17.119, 20.04], [-7.239, 14.376, 20.056], [-7.633, 11.594, 20.124], [-2.877, 15.133, 21.968], [-3.273, 12.361, 21.968], [-3.669, 9.588, 21.968], [-0.104, 14.737, 21.968], [-5.649, 15.53, 21.968], [-6.046, 12.757, 21.968], [-6.442, 9.984, 21.968], [-0.5, 11.965, 21.968], [-8.818, 13.153, 21.968], [-5.253, 18.302, 21.968], [-1.292, 16.322, 23.914], [-1.688, 13.549, 23.914], [-2.085, 10.776, 23.914], [-2.481, 8.004, 23.914], [-4.065, 16.718, 23.914], [-4.461, 13.945, 23.914], [-4.857, 11.172, 23.914], [-6.838, 17.114, 23.914], [-7.234, 14.341, 23.914], [-7.63, 11.569, 23.914]]}, "structure_relaxed_by_DFT": {"cell_angstrom": [[3.961, 7.922, 0.0], [-7.922, 3.961, 0.0], [0.0, 0.0, 29.414]], "elements": ["Sr", "Sr", "Sr", "Sr", "Sr", "O", "O", "O", "O", "O", "Mo", "Mo", "Mo", "Mo", "Mo", "O", "O", "O", "O", "O", "O", "O", "O", "O", "O", "Sr", "Sr", "Sr", "Sr", "Sr", "O", "O", "O", "O", "O", "Mo", "Mo", "Mo", "Mo", "Mo", "O", "O", "O", "O", "O", "O", "O", "O", "O", "O", "Sr", "Sr", "Sr", "Sr", "Sr", "O", "O", "O", "O", "O", "Mo", "Mo", "Mo", "Mo", "Mo", "O", "O", "O", "O", "O", "O", "O", "O", "O", "O", "Pd", "Pd", "Pd", "Pd", "Pd", "Pd", "Pd", "Pd", "Pd", "Pd", "Pd", "Pd", "Pd", "Pd", "Pd", "Pd", "Pd", "Pd", "Pd", "Pd", "Pd", "Pd", "Pd", "Pd", "Pd", "Pd", "Pd", "Pd", "Pd", "Pd", "Pd", "Pd", "Pd", "Pd", "Pd", "Pd", "Pd", "Pd", "Pd", "Pd"], "positions_angstrom": [[-2.009, 1.967, 15.472], [-1.993, 5.871, 15.481], [-2.059, 9.94, 15.494], [-5.88, 5.94, 15.511], [1.991, 5.947, 15.471], [-3.934, 3.979, 15.31], [-3.99, 7.947, 15.283], [3.893, 7.858, 15.281], [-0.011, 4.039, 15.271], [0.066, 7.852, 15.261], [-3.972, 3.954, 13.404], [-3.963, 7.916, 13.4], [3.957, 7.926, 13.394], [-0.001, 3.953, 13.401], [-0.009, 7.919, 13.403], [-1.986, 3.95, 13.333], [-1.985, 7.917, 13.369], [-5.948, 3.96, 13.38], [1.978, 3.952, 13.331], [1.976, 7.929, 13.287], [-0.012, 9.897, 13.375], [-3.966, 5.937, 13.351], [-3.961, 9.899, 13.307], [-0.002, 1.98, 13.385], [-0.006, 5.937, 13.279], [-1.987, 1.979, 11.418], [-1.98, 5.936, 11.422], [-1.986, 9.898, 11.417], [-5.94, 5.943, 11.415], [1.977, 5.942, 11.426], [-3.974, 3.952, 11.391], [-3.953, 7.91, 11.387], [0.016, 0.018, 11.385], [-0.001, 3.935, 11.386], [-0.023, 7.94, 11.386], [-3.961, 3.961, 9.437], [-3.961, 7.922, 9.437], [0.0, 0.0, 9.437], [0.0, 3.961, 9.437], [0.0, 7.922, 9.437], [-1.98, 3.961, 9.437], [-1.98, 7.922, 9.437], [-5.941, 3.961, 9.437], [1.98, 3.961, 9.437], [1.98, 7.922, 9.437], [-3.961, 1.98, 9.437], [-3.961, 5.941, 9.437], [-3.961, 9.902, 9.437], [0.0, 1.98, 9.437], [0.0, 5.941, 9.437], [-1.98, 1.98, 7.331], [-1.98, 5.941, 7.331], [-1.98, 9.902, 7.331], [-5.941, 5.941, 7.331], [1.981, 5.941, 7.331], [-3.96, 3.96, 7.475], [-3.96, 7.921, 7.475], [-3.96, 11.882, 7.475], [0.001, 3.96, 7.475], [0.001, 7.921, 7.475], [-3.96, 3.961, 5.55], [-3.96, 7.922, 5.55], [-7.921, 3.961, 5.55], [0.0, 3.961, 5.55], [0.0, 7.922, 5.55], [-1.98, 3.96, 5.5], [-1.98, 7.921, 5.5], [-5.941, 3.96, 5.5], [-5.941, 7.921, 5.5], [1.981, 7.921, 5.5], [0.0, 9.902, 5.501], [-3.961, 5.941, 5.501], [-3.961, 9.902, 5.501], [0.0, 1.98, 5.501], [0.0, 5.941, 5.501], [-2.874, 15.158, 18.126], [-3.284, 12.366, 18.059], [-3.676, 9.592, 18.163], [-0.086, 14.743, 18.09], [-5.641, 15.533, 18.156], [-6.05, 12.746, 18.21], [-6.443, 9.994, 18.275], [-0.495, 11.958, 17.995], [-8.807, 13.137, 18.159], [-5.234, 18.304, 18.232], [-1.283, 16.289, 20.052], [-1.681, 13.53, 19.985], [-2.062, 10.807, 20.006], [-2.489, 8.014, 20.051], [-4.074, 16.698, 20.073], [-4.436, 13.939, 20.036], [-4.817, 11.18, 20.061], [-6.874, 17.111, 20.025], [-7.242, 14.372, 20.033], [-7.63, 11.589, 20.087], [-2.873, 15.135, 21.928], [-3.269, 12.363, 21.928], [-3.665, 9.59, 21.928], [-0.1, 14.739, 21.928], [-5.645, 15.532, 21.928], [-6.041, 12.759, 21.928], [-6.438, 9.986, 21.928], [-0.496, 11.967, 21.928], [-8.814, 13.155, 21.928], [-5.249, 18.304, 21.928], [-1.288, 16.324, 23.874], [-1.684, 13.551, 23.874], [-2.08, 10.778, 23.874], [-2.477, 8.006, 23.874], [-4.061, 16.72, 23.874], [-4.457, 13.947, 23.874], [-4.853, 11.174, 23.874], [-6.834, 17.116, 23.874], [-7.23, 14.343, 23.874], [-7.626, 11.571, 23.874]]}, "notes_on_the_results": {"known_limit": "There is no Hubbard U, and no spin unless the metal is a magnet, so the oxide's metal ions at the cut face may be poorly described. "}, "run_times": ["search of a film's placings with PET-MAD (115 atoms): 68 s on 16 vCPUs (AMD EPYC).", "r²SCAN+rVV10 relaxation of a slab, 5 runs (40 to 115 atoms): 39 to 664 s each on 16 vCPUs (AMD EPYC)."]}